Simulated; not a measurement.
{"fragment": "Ta(C2H4)I4", "formula": "TaC2H4I4", "face": "Al₃Ta(110)", "about": "Part of a network of reactions for the thermal atomic layer deposition of Al3Ta on itself. The slab was cut from the crystal at rev-vdW-DF2's lattice (a = 3.846, c = 8.550 Å), and is 8.1 Å thick, with its lowest 57% of atoms held and Al outermost. In rev-vdW-DF2 it had the lowest surface energy of 23 endings of 9 low-index faces that aren't polar, each in its smallest cell, at chemical potentials midway between those of the film's equilibria with its two neighbouring solids. In rev-vdW-DF2's tests of this slab with Cl, CO and an adatom, a finer k-mesh than the energies' moved an energy of adsorption by up to 0.01 eV (0.7%), a wider cell (where the site was the same) by 0.01 eV (0.6%), and more held layers by 0.04 eV (2.3%), where the percentages are of those energies' mean size.", "method": "Plane-wave PAW DFT. rev-vdW-DF2 made the structures and vibrations, from starts that learned potentials proposed, and r²SCAN+rVV10, optB88-vdW and RPBE are single points on those structures. optB88-vdW is close kin to rev-vdW-DF2, so their agreement shows little, and RPBE has no dispersion, so it binds large fragments too weakly. A star marks what is adsorbed. Each fragment is alone in its cell on a clean face, where a film that grows is crowded and rough. Energies are electronic, with no zero-point energy unless they say so. The slab is Al66Ta18, with its lowest 48 atoms held, in a cell of 1.40 nm² by 27.5 Å, with a dipole correction. Its k-mesh is 2×2 shifted for structures and 3×3 for energies, which are extrapolated from a Gaussian smearing of 0.2 eV. Each energy had a search for lower electronic states. rev-vdW-DF2's also tested for a magnet, and the other methods have spin only where it found one. Free molecules and solids were relaxed in rev-vdW-DF2 too, in cells and meshes of their own, and each method has one cutoff for them and the slab. Atoms count as bonded within 1.22 times the sum of their covalent radii plus 0.1 Å, and hollows of different stacking aren't told apart. Wavenumbers are with the slab held still, so by the reduced mass the stretch of a bond to one of its atoms is too low, by up to about half where that atom is much the lighter.", "search": "The learned potential PET-MAD relaxed 112 starts, which were made by docking it at random sites. It then tried 96 changes to the lowest. Another learned potential relaxed 144 more starts. DFT relaxed 6 of the proposed structures.", "known_errors": ["Against 9 binding energies of H, O and small molecules on Ru, Rh and Ir, derived from measurements, the mean absolute error was 0.33 eV (29% of the mean size) in rev-vdW-DF2, 0.49 (43%) in r²SCAN+rVV10, 0.33 (29%) in optB88-vdW and 0.29 (25%) in RPBE. In rev-vdW-DF2, all of them were too strong. RPBE's error is mostly that of NH₃ and two alkanes, which it binds too weakly or not at all. In rev-vdW-DF2, 7 differences between them of over 0.2 eV (0.61 on average) were 25% off, and 100% had the right sign. So rev-vdW-DF2 missed our pass mark (0.2 eV and 25%, with differences under 50% off and 85% right in sign). Trends between faces are barely tested. No measured case had a halogen, a precursor or a large ligand, or was on Mo or a compound.", "In all 26 whole reactions that were checked against tabulated enthalpies (of metal halides, carbonyls and RuO₄), all four methods put the way from the gaseous precursor to the film too far uphill, by a mean 1.6 to 1.9 eV a molecule (47% to 57% of the mean size). Their spread doesn't show this error, and how it's shared among the steps is unknown.", "A random 75 early fragments were searched again, about three times as hard and from another seed. In rev-vdW-DF2 that found a state over 0.1 eV lower (3% of a mean formation energy) in 6 of them, by at most 0.8 eV. The larger ones among them had had about 50 to 65 starts on PET-MAD, where later ones have 112."], "first_starts_that_became_something_else_on_PET-MAD": {"Ta(C2H4)I3* + I*": 15, "Ta(C2H4)I2* + 2 I*": 3, "Ta(C2H4)I* + 3 I*": 1}, "formation_energy_eV": {"reaction": "Ta(solid) + 2 CH4(g) + 4 HI(g) → Ta(C2H4)I4* + 4 H2(g)", "rev-vdW-DF2": -3.2, "r²SCAN+rVV10": -3.19, "optB88-vdW": -3.39, "RPBE": -0.88, "range": "2.51 eV, 94% of their mean size (0.20 eV without RPBE)", "signs": "agree"}, "in_rev-vdW-DF2": {"bonded": "Ta to 4 Al and 1 Ta; C to 1 Al (×2); I to 2 Al; I to 1 Al (×2)", "bonds_to_the_slab_Å": {"Ta1–Al(s)": [2.89, 2.89, 3.25, 3.25], "Ta1–Ta(s)": [2.91], "C2–Al(s)": [2.25], "C5–Al(s)": [2.25], "I8–Al(s)": [2.82, 2.84], "I9–Al(s)": [3.18], "I11–Al(s)": [3.16]}, "own_bonds_Å": {"Ta1–C2": 2.31, "Ta1–C5": 2.31, "C2–C5": 1.48, "Ta1–I8": 3.06, "Ta1–I9": 3.0, "Ta1–I10": 2.97, "Ta1–I11": 3.01}, "bader_charge_e": -2.02, "bader_charges_e": {"Ta1": 1.17, "C2": -0.6, "C5": -0.6, "I8": -0.62, "I9": -0.5, "I10": -0.5, "I11": -0.5}, "work_function_eV": {"clean": 4.01, "with_it": 5.0}, "d_band_centre_of_the_bonded_atoms_when_clean_eV": 0.47, "largest_move_of_a_slab_atom_Å": 0.15, "wavenumbers_cm-1": "18 30 31 55 60 69 75 83 88 92 92 102 111 111 139 198 278 290 350 467 603 620 833 987 1045 1057 1144 1355 1369 2816 2822 3035 3036", "poses_and_their_eV_above_it_on_the_structures_mesh": [["Ta to 4 Al and 1 Ta; C to 1 Al (×2); I to 2 Al; I to 1 Al (×2)", 0.0], ["Ta to 3 Al and 1 Ta; C to 1 Al (×2); H to 1 Al; I to 1 Al (×2); I to 2 Al", 0.0], ["Ta to 4 Al and 1 Ta; C to 1 Al (×2); I to 1 Al (×2); I to 2 Al", 0.09], ["Ta to 2 Al; C to 1 Al; I to 1 Al (×3)", 0.25], ["Ta to 5 Al; C to 2 Al; C to 1 Al; I to 2 Al (×2); I to 1 Al", 0.52]], "structure_Å": "Ta1 0.00 0.00 1.77; C2 -0.73 -2.14 2.24; H3 -1.25 -1.99 3.19; H4 -1.16 -3.06 1.78; C5 0.75 -2.14 2.24; H6 1.17 -3.06 1.78; H7 1.27 -1.99 3.19; I8 -0.01 2.98 2.45; I9 -2.86 0.59 2.46; I10 0.01 0.05 4.74; I11 2.86 0.62 2.46; Ta(s) 0.00 0.22 -1.13; Al(s) -1.40 2.38 0.06; Al(s) 1.45 -1.87 0.12; Al(s) 1.40 2.38 0.06; Al(s) -1.45 -1.87 0.12; Al(s) -4.09 2.29 0.07; Al(s) 4.09 2.29 0.08"}, "run_times": ["a search for a fragment's poses with the learned potential PET-MAD (95 atoms): 677 s on 16 vCPUs (Intel Xeon).", "relaxations with a learned potential, and not DFT (95 atoms): 32 s on one shared H100.", "rev-vdW-DF2 relaxation of a slab, 7 runs (84 to 95 atoms): 35 to 436 s each on 16 vCPUs (AMD EPYC, Intel Xeon).", "rev-vdW-DF2 single point on a slab, with a search for lower electronic states, 4 runs (84 to 95 atoms): 17 to 870 s each on 16 vCPUs (AMD EPYC, Intel Xeon).", "r²SCAN+rVV10 single point on a slab, with a search for lower electronic states, 2 runs (84 to 95 atoms): 101 to 160 s each on 16 vCPUs (AMD EPYC).", "optB88-vdW single point on a slab, with a search for lower electronic states, 2 runs (84 to 95 atoms): 38 to 90 s each on 16 vCPUs (AMD EPYC, Intel Xeon).", "RPBE single point on a slab, with a search for lower electronic states, 2 runs (84 to 95 atoms): 43 to 64 s each on 16 vCPUs (AMD EPYC, Intel Xeon).", "rev-vdW-DF2 force constants of an adsorbate by finite differences in the DFT code, 2 runs (95 atoms): 1,059 to 1,310 s each on 16 vCPUs (Intel Xeon)."]}